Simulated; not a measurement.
{"formula": "Y4As3S", "space_group": "I4/mmm", "property": "electric field gradients and quadrupole couplings", "method": {"name": "r²SCAN", "program": "dft", "known_error": "In our tests on 74 crystals, 83 quadrupole couplings of various elements lay typically 10% from the measured ones, and within 25% four times in five, though small ones can be far off."}, "notes": ["The gradients are for atoms at rest. Vzz is the tensor's principal value of largest size. A coupling is the size of eQVzz/h, for the isotope's tabulated quadrupole moment Q (Stone, IAEA, INDC(NDS)-0833, 2021). A site's number counts its element's sites in the structure's order."], "caution": "Some of these results are doubtful; see the notes after them.", "structure": {"cell": {"a": 5.756, "c": 11.497}, "sites": [["Y", "4c", 0, 0.5, 0], ["Y", "4e", 0, 0, 0.2497], ["As", "2a", 0, 0, 0], ["As", "4d", 0, 0.5, 0.25], ["S", "2b", 0, 0, 0.5]], "relaxed_in": "r²SCAN", "starting_structure": "a calculated one from the Alexandria database"}, "values": {"sites": {"Y1": {"Vzz_1e21_V_per_m2": 6.55, "asymmetry": 0.07}, "Y2": {"Vzz_1e21_V_per_m2": 3.21, "asymmetry": 0.0}, "As1": {"Vzz_1e21_V_per_m2": -1.76, "asymmetry": 0.0, "Vzz_axis": "along c (towards a neighbouring Y)", "isotope": "75As", "quadrupole_coupling_size_MHz": 13.2, "highest_NQR_line_MHz": 6.62}, "As2": {"Vzz_1e21_V_per_m2": 0.49, "asymmetry": 0.0, "Vzz_axis": "along c (towards a neighbouring Y)", "isotope": "75As", "quadrupole_coupling_size_MHz": 3.69, "highest_NQR_line_MHz": 1.85}, "S": {"Vzz_1e21_V_per_m2": -0.3, "asymmetry": 0.0, "isotope": "33S", "quadrupole_coupling_size_MHz": 0.508, "highest_NQR_line_MHz": 0.254}}}, "ground_state": {"method": "r²SCAN", "program": "dft", "energy_above_hull_meV_per_atom": 0, "magnetic_order": "none"}, "notes_on_the_results": {"notes": ["By Löwdin's projections, As1's p orbital along the axis of Vzz holds 1.37 electrons, and the two across it 1.36 each on average; As2's p orbital along the axis of Vzz holds 1.36 electrons, and the two across it 1.36 each on average. These counts move charge from anions to cations, so they compare only between sites with like neighbours, and to about 0.03 electron. In our tests an imbalance of under 0.2 electron followed the gradient poorly.", "At Y1, Y2 and S, a coarser mesh of k-points may change the gradient by up to a quarter, or by 0.04 × 10²¹ V/m² where it is small."]}, "run_times": {"this_property": ["r²SCAN single point with electric field gradients (8 atoms, 2,025 k-points): 11 s on 16 vCPUs (AMD EPYC).", "r²SCAN single point with electric field gradients (8 atoms, 972 k-points): 19 s on 4 vCPUs (AMD EPYC).", "r²SCAN single point (8 atoms, 432 k-points): 13 s on 4 vCPUs (AMD EPYC).", "Together these used 5.1 vCPU-minutes."]}}